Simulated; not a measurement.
{"formula": "CaCu2Ge2", "space_group": "I4/mmm", "property": "Seebeck coefficient against doping and temperature", "of": {"carriers": "electrons"}, "method": {"name": "Boltzmann equation at a constant relaxation time, on HSE06's bands with spin–orbit coupling, as our own script fitted them to its levels and r²SCAN's", "program": "The DFT code and BoltzTraP2 26.3.1", "known_error": "In our tests on five undoped semimetals at 300 K, it had the wrong sign in two, and missed the measured coefficients by 8 to 79 μV/K, while it gave another, Fe₂VAl, a false gap of about 1 eV. In later tests with the DFT code on ScAs and WSi₂, whose bands overlap by over 1 eV, it had the right signs, and missed their small coefficients by up to 7 μV/K. Our only test on a doped crystal whose bands overlap by over 0.1 eV in r²SCAN was Cu₃SbSe₄, which is really a semiconductor, and there it missed measured coefficients by up to 370 μV/K."}, "notes": ["Each mass is that of one parabolic band with as many electrons and the same conductivity or Seebeck coefficient. Those are of the electrons alone, and count the undoped crystal's own among them.", "The values without an axis are for grains of all orientations side by side.", "While one sign of carrier conducts, the coefficient depends on how the relaxation time changes with energy, and not on its length. The second set of values has scattering in proportion to the density of states, which in doped crystals missed measurements by more, nearly always falling short, and sometimes had the wrong sign. Among undoped semimetals it had the measured sign in CoSi, NbP, NbAs, TaAs and ScAs, but on r²SCAN's bands not in Fe₂VAl.", "Doping only moves the Fermi level in the static crystal's bands, which is crude at 10²¹ per cm³. Phonon drag and polarons are left out, and whether the crystal can be so doped or so heated isn't calculated."], "caution": "Some of these results are doubtful; see the notes after them.", "structure": {"cell": {"a": 4.114, "c": 10.178}, "sites": [["Ca", "2a", 0, 0, 0], ["Cu", "4d", 0, 0.5, 0.25], ["Ge", "4e", 0, 0, 0.3779]], "relaxed_in": "r²SCAN", "starting_structure": "a calculated one from the Materials Project"}, "values": {"seebeck_coefficient_microvolt_per_K": null}, "ground_state": {"method": "r²SCAN", "program": "dft", "energy_above_hull_meV_per_atom": 0, "magnetic_order": "none"}, "notes_on_the_results": {"notes": ["The fit to HSE06's levels misses by more than our check allows. The interpolation misses further points by about 15 meV, which is more than our check allows. So the figures are only a guide, and aren't counted as this crystal's values.", "The bands are r²SCAN's, corrected by a fit to HSE06's own levels at 76 k-points. Near the edges the fit misses a point that is left out of it by about 40 meV, on average.", "The bands have an overlap of 3.97 eV, against an overlap of 3.42 eV in r²SCAN with spin–orbit coupling. A narrow gap or an overlap can change much with the method, and these results with it.", "Within 0.3 eV of their bottom, the conduction bands have minima at the zone-boundary point k = (0.5, 0.5, 0.5) (2 valleys). Here k is in the reciprocal axes of the conventional cell. Valleys with a barrier of under 15 meV between them count as one.", "BoltzTraP2 interpolated the bands from 826 k-points that symmetry leaves distinct, and misses further points in and around the overlap by about 15 meV.", "If the real crystal has a gap, even HSE06 may leave it too narrow or closed, since the structure was relaxed without one, which can move the bonds that set it.", "The undoped crystal's own electrons and holes change the coefficient by 10 μV/K or more up to 10²¹ per cm³ at 300 K, up to 10²¹ at 600 K and up to 10²¹ at 900 K, and the second set's often at heavier doping and lower temperature too. Those values, of which some even have their sign reversed, hang on the overlap, and on giving electrons and holes the same relaxation time.", "The undoped values hang on the overlap, and the coefficient above all on the assumption that electrons and holes have the same relaxation time. At 300, 600 and 900 K the two sets disagree even in its sign, so the bands alone don't settle it.", "No doping that was calculated gives the coefficient the carriers' own sign, so they have no power factor."]}, "run_times": {"this_property": ["r²SCAN+SOC single point with band energies, 10 runs (5 atoms, 576 k-points): from 11 s (bands at 25 k-points) to 17 s (bands at 138 k-points) on 16 vCPUs (AMD EPYC), summing to 2.2 min.", "r²SCAN+SOC single point with band energies (5 atoms, 576 k-points, bands at 12 k-points): 18 s on 4 vCPUs (AMD EPYC).", "Gaussian-process model of a hybrid's correction to the bands, 5 runs: 1 to 2 s each on 4 vCPUs (AMD EPYC), summing to 8 s.", "HSE06+SOC single point with band energies, 4 runs (5 atoms, 75 k-points, light settings): from 3.1 min (bands at 15 k-points) to 5.7 min (bands at 19 k-points) on 16 vCPUs (AMD EPYC), summing to 16 min.", "BoltzTraP2, band interpolation and Boltzmann transport (5 atoms, 13 bands, 826 irreducible k-points): 52 s on 4 vCPUs (AMD EPYC).", "BoltzTraP2, band interpolation and search for valleys (5 atoms, 13 bands, 826 irreducible k-points): 36 s on 4 vCPUs (AMD EPYC).", "Together these used 4.9 vCPU-hours."]}}